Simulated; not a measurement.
{"formula": "Sr2NiPtAl4", "space_group": "Amm2", "property": "electric field gradients and quadrupole couplings", "method": {"name": "r²SCAN", "program": "our DFT code", "known_error": "These runs use's own PAW data, which differ from the ground state's."}, "notes": ["The gradients are for atoms at rest. Vzz is the tensor's principal value of largest size. A coupling is the size of eQVzz/h, for the isotope's tabulated quadrupole moment Q (Stone, IAEA, INDC(NDS)-0833, 2021). A site's number counts its element's sites in the structure's order.", "Spin–orbit coupling is left out, which can move the gradients at and beside Pt. In our tests it moved some heavy elements' by next to nothing, and Bi's in Bi₂Se₃ by over half.", "We haven't compared a gradient at Pt with measurement, so the known error doesn't cover it."], "caution": "Some of these results are doubtful; see the notes after them.", "structure": {"cell": {"a": 7.269, "b": 4.159, "c": 11.443}, "sites": [["Sr", "2a", 0, 0, 0], ["Sr", "2b", 0.5, 0, 0.0909], ["Ni", "2a", 0, 0, 0.2656], ["Pt", "2b", 0.5, 0, 0.8213], ["Al", "4c", 0.1805, 0, 0.7264], ["Al", "4c", 0.3023, 0, 0.3591]], "relaxed_in": "r²SCAN", "starting_structure": "a calculated one from the Open Quantum Materials Database"}, "values": {"sites": {"Sr1": {"Vzz_1e21_V_per_m2": 6.93, "asymmetry": 0.95, "isotope": "87Sr", "quadrupole_coupling_size_MHz": 51.1, "highest_NQR_line_MHz": 7.85}, "Sr2": {"Vzz_1e21_V_per_m2": -7.89, "asymmetry": 0.69, "isotope": "87Sr", "quadrupole_coupling_size_MHz": 58.2, "highest_NQR_line_MHz": 9.31}, "Ni": {"Vzz_1e21_V_per_m2": 1.89, "asymmetry": 0.98, "isotope": "61Ni", "quadrupole_coupling_size_MHz": 7.4, "highest_NQR_line_MHz": 4.25}, "Pt": {"Vzz_1e21_V_per_m2": 22.3, "asymmetry": 0.04, "Vzz_axis": "along c"}, "Al1": {"Vzz_1e21_V_per_m2": 3.17, "asymmetry": 0.06, "isotope": "27Al", "quadrupole_coupling_size_MHz": 11.2, "highest_NQR_line_MHz": 3.37}, "Al2": {"Vzz_1e21_V_per_m2": 3.1, "asymmetry": 0.03, "isotope": "27Al", "quadrupole_coupling_size_MHz": 11.0, "highest_NQR_line_MHz": 3.3}}}, "ground_state": {"method": "r²SCAN", "program": "our DFT code", "energy_above_hull_meV_per_atom": 16, "magnetic_order": "none"}, "notes_on_the_results": {"notes": ["By Löwdin's projections in our DFT code, Pt's d orbitals hold 9.06 electrons, and dxy + dx²−y² − (dxz + dyz)/2 − dz² is −0.10, with z along the axis of Vzz. These counts move charge from anions to cations, so they compare only between sites with like neighbours, and to about 0.03 electron. A positive imbalance makes Vzz more positive, but uneven p orbitals, which aren't counted, often outweigh it.", "The gradient at Pt is what is left of large parts that cancel.", "The gradient at Ni is less sure than the known error says. In our repeats of gradients over 0.3 × 10²¹ V/m² that passed our other checks, our DFT code's and VASP's sizes differed by over a quarter at 17 of 48 sites of Ni, against 4% of the sites of most other elements.", "At Sr1, Sr2, Ni, Al1 and Al2, a coarser mesh of k-points may change the gradient by up to a quarter, or by 0.04 × 10²¹ V/m² where it is small.", "Where the asymmetry is near 1, Vzz's sign and axis say little."]}, "run_times": {"this_property": ["Our DFT code, r²SCAN single point with electric field gradients (8 atoms, 2,240 k-points): 70 s on 4 vCPUs (Intel Xeon).", "Our DFT code, r²SCAN single point with electric field gradients on a coarser k-mesh as a check (8 atoms, 1,080 k-points): 94 s on 4 vCPUs (Intel Xeon).", "Our DFT code, r²SCAN single point (8 atoms, 540 k-points): 25 s on 4 vCPUs (AMD EPYC).", "Together these used 13 vCPU-minutes."]}}